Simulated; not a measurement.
{"formula": "Rb3Ac3ZrO8", "space_group": "R-3m", "property": "relaxed structure and formation energy", "method": {"name": "r²SCAN", "program": "dft", "known_error": "On oxides and halides in our tests, it missed measured formation enthalpies by 0.07 eV per atom and volumes by 1% on average."}, "notes": ["A learned potential took the relaxation's first steps, and DFT finished it. No distortion of lower symmetry was looked for, except any that an order of spins or orbitals brings, so the crystal may be unstable against one.", "The values with spin–orbit coupling rest on a further run, with no atom moved. All the others leave it out.", "The hull is built from a list of measured and predicted phases of these elements, in the same method. Most of those were relaxed by a learned potential and then loosely by DFT, which in a few left the potential's cell as it was.", "In our tests the cohesive energies of 22 transition metals missed by 0.4 eV per atom on average, and a compound carries its elements' errors in proportion.", "A label such as O1 counts that element's sites, in the structure's order.", "The formation energy is relative to bcc Rb, fcc Ac, ω-Zr (lower in r²SCAN than its usual form) and O₂ molecules.", "Our list of phases has no other structure of this formula, so none was compared.", "Actinium has no stable isotope, so this crystal is radioactive.", "The gap in r²SCAN is typically 20 to 30% too narrow, by our tests.", "With spin–orbit coupling a gap in r²SCAN is usually too narrow, so it needn't be nearer the real one than the gap without."], "values": {"formation_energy_eV_per_atom": -2.934, "energy_above_hull_meV_per_atom": 64, "cohesive_energy_eV_per_atom": 5.68, "band_gap_eV": 3.1, "gap_is_direct": true, "least_direct_gap_eV": 3.1, "density_g_per_cm3": 6.07, "volume_Å3_per_atom": 21.08, "magnetic_order": "none", "formation_energy_with_spin_orbit_eV_per_atom": -2.934, "band_gap_with_spin_orbit_eV": 2.83, "least_direct_gap_with_spin_orbit_eV": 2.83, "dimensions_of_bonding": 3, "is_polar": false, "nearest_neighbours_Å": {"Zr–O": 2.16, "Ac–O": 2.48, "Rb–O": 2.98}, "neighbours": {"Rb": "6 O at 2.98 Å", "Ac": "6 O (2 at 2.48 and 4 at 2.56 Å) [AcO₆ octahedron, angles 69 to 111°]", "Zr": "6 O at 2.16 Å [ZrO₆ octahedron, angles 84 to 96°]", "O1": "3 Ac at 2.48 Å and 3 Rb at 2.98 Å", "O2": "1 Zr at 2.16 Å, 2 Ac at 2.56 Å and 2 Rb at 2.98 Å"}, "shortest_distances_of_other_pairs_Å": {"Rb–Rb": 3.72, "Ac–Ac": 3.72, "Ac–Zr": 3.72, "Rb–Ac": 3.94, "Rb–Zr": 3.94}, "lowest_mixture_of_other_formulas": [{"formula": "Rb2ZrO3", "space_group": "Cmc2_1", "share_of_atoms": 0.4, "formation_energy_eV_per_atom": -2.665, "structure_is_from": "the Materials Project"}, {"formula": "Ac2O3", "space_group": "P-3m1", "share_of_atoms": 0.333, "formation_energy_eV_per_atom": -3.6, "structure_is_from": "the Materials Project"}, {"formula": "RbAcO2", "space_group": "R-3m", "share_of_atoms": 0.267, "formation_energy_eV_per_atom": -2.748, "structure_is_by_analogy": true}], "energy_above_that_mixture_meV_per_atom": 64}, "structure": {"cell": {"a": 7.437, "c": 19.804}, "sites": [["Rb", "9d", 0.5, 0, 0.5], ["Ac", "9e", 0.5, 0, 0], ["Zr", "3a", 0, 0, 0], ["O", "6c", 0, 0, 0.2707], ["O", "18h", 0.1444, 0.8556, 0.0558]], "relaxed_in": "r²SCAN", "before_relaxation": {"source": "a calculated one from the Alexandria database", "space_group": "R-3m", "cell": {"a": 7.472, "c": 20.034}, "sites": [["Rb", "9d", 0.5, 0, 0.5], ["Ac", "9e", 0.5, 0, 0], ["Zr", "3a", 0, 0, 0], ["O", "6c", 0, 0, 0.2714], ["O", "18h", 0.1457, 0.8543, 0.0557]]}}, "notes_on_the_results": {"notes": ["Through its 6 O, Ac shares edges with 4 Ac and 2 Zr. Through its 6 O, Zr shares edges with 6 Ac. That count leaves out Rb.", "No moments survive from a start with parallel spins.", "The band gap is direct, at Γ."]}, "run_times": {"relaxation_and_ground_state": ["The learned potential PET-MAD, first guess at the structure, which DFT may not use (15 atoms): 12 s on 4 vCPUs (Intel Xeon).", "r²SCAN single point, 3 runs (15 atoms): from 14 s (25 k-points) to 44 s (3×3×3 k-mesh, spin-polarised) on 4 vCPUs (Intel Xeon), summing to 82 s.", "r²SCAN relaxation (15 atoms, 3×3×3 k-mesh, 6 steps): 77 s on 4 vCPUs (Intel Xeon).", "r²SCAN single point with band energies, 2 runs (15 atoms, 3×3×3 k-mesh): 19 s (bands at 3 k-points) and 32 s (bands at 39 k-points) on 4 vCPUs (Intel Xeon).", "r²SCAN+SOC single point with band energies, 2 runs (15 atoms, 25 k-points): 52 s (bands at 9 k-points) and 2.4 min (with a search for the band edges over many further k-points) on 16 vCPUs (Intel Xeon).", "Together these used 66 vCPU-minutes."]}}